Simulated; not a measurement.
{"formula": "TaNi15Zn4", "space_group": "P4/mmm", "property": "electric field gradients and quadrupole couplings", "method": {"name": "r²SCAN", "program": "our DFT code", "known_error": "In our tests on 74 crystals, none a known magnet or with a U, 83 quadrupole couplings lay typically 10% from the measured ones, but small ones can be far off, and in four salts with nearly degenerate d orbitals Fe's Mössbauer splittings were mostly 1.6 to 3 times too large."}, "notes": ["The gradients are for atoms at rest. Vzz is the tensor's principal value of largest size. A coupling is the size of eQVzz/h, for the isotope's tabulated quadrupole moment Q (Stone, IAEA, INDC(NDS)-0833, 2021). A site's number counts its element's sites in the structure's order.", "Spin–orbit coupling is left out, which can move the gradients at and beside Ta. In our tests it moved some heavy elements' by next to nothing, and Bi's in Bi₂Se₃ by over half.", "The gradients are those of the magnetic state, whose order, uneven filling of the orbitals or slight distortion can give a site a gradient or an asymmetry that the structure's symmetry forbids. Where it makes a site's atoms differ, the largest is given. An NQR line leaves out the hyperfine field of that order, which would split it.", "The remaining notes are on the crystal's structure and ground state.", "r²SCAN can give a metal moments that are too large, or that the real one lacks, and can choose the wrong order."], "caution": "Some of these results are doubtful; see the notes after them.", "values": {"sites": {"Ta": {"Vzz_1e21_V_per_m2": 0.65, "asymmetry": 0.0, "isotope": "181Ta", "quadrupole_coupling_size_MHz": 49.8, "highest_NQR_line_MHz": 10.7}, "Ni1": {"Vzz_1e21_V_per_m2": -4.59, "asymmetry": 0.0, "isotope": "61Ni", "quadrupole_coupling_size_MHz": 18.0, "highest_NQR_line_MHz": 8.99}, "Ni2": {"Vzz_1e21_V_per_m2": -0.76, "asymmetry": 0.43, "isotope": "61Ni", "quadrupole_coupling_size_MHz": 2.98, "highest_NQR_line_MHz": 1.53}, "Ni3": {"Vzz_1e21_V_per_m2": 0.89, "asymmetry": 0.0, "isotope": "61Ni", "quadrupole_coupling_size_MHz": 3.49, "highest_NQR_line_MHz": 1.74}, "Ni4": {"Vzz_1e21_V_per_m2": -0.48, "asymmetry": 0.0, "isotope": "61Ni", "quadrupole_coupling_size_MHz": 1.89, "highest_NQR_line_MHz": 0.946}, "Ni5": {"Vzz_1e21_V_per_m2": -1.92, "asymmetry": 0.03, "isotope": "61Ni", "quadrupole_coupling_size_MHz": 7.53, "highest_NQR_line_MHz": 3.77}, "Ni6": {"Vzz_1e21_V_per_m2": -0.46, "asymmetry": 0.12, "isotope": "61Ni", "quadrupole_coupling_size_MHz": 1.79, "highest_NQR_line_MHz": 0.897}, "Zn1": {"Vzz_1e21_V_per_m2": 0.21, "asymmetry": 0.0, "Vzz_axis": "along c", "isotope": "67Zn", "quadrupole_coupling_size_MHz": 0.634, "highest_NQR_line_MHz": 0.19}, "Zn2": {"Vzz_1e21_V_per_m2": 0.13, "asymmetry": 0.0, "Vzz_axis": "along c", "isotope": "67Zn", "quadrupole_coupling_size_MHz": 0.378, "highest_NQR_line_MHz": 0.113}}}, "structure": {"cell": {"a": 3.567, "c": 17.621}, "sites": [["Ta", "1a", 0, 0, 0], ["Ni", "1c", 0.5, 0.5, 0], ["Ni", "2e", 0, 0.5, 0.5], ["Ni", "2h", 0.5, 0.5, 0.203], ["Ni", "2h", 0.5, 0.5, 0.4012], ["Ni", "4i", 0, 0.5, 0.1034], ["Ni", "4i", 0, 0.5, 0.3021], ["Zn", "2g", 0, 0, 0.2041], ["Zn", "2g", 0, 0, 0.4011]], "relaxed_in": "r²SCAN", "starting_structure": "a calculated one from the Alexandria database"}, "ground_state": {"method": "r²SCAN", "program": "our DFT code", "energy_above_hull_meV_per_atom": 16, "magnetic_order": "ferromagnetic", "kind_of_order_is_decided_in_this_method": false}, "notes_on_the_results": {"notes": ["At Zn2, a coarser mesh of k-points changes the gradient by 9%.", "The gradient at Ni1, Ni2, Ni3, Ni4, Ni5 and Ni6 is less sure than the known error says. In our repeats of gradients over 0.3 × 10²¹ V/m² that passed our other checks, our DFT code's and VASP's sizes differed by over a quarter at 17 of 48 sites of Ni and 12 of 44 of Ir, against 4% of all others.", "At Ta, Ni1, Ni2, Ni3, Ni4, Ni5 and Ni6, a coarser mesh of k-points may change the gradient by up to a quarter, or by 0.04 × 10²¹ V/m² where it is small.", "The remaining notes are on the crystal's structure and ground state.", "The magnetic order is undecided, since the lowest states are too close to rank with confidence."]}, "run_times": {"this_property": ["Our DFT code, r²SCAN single point with electric field gradients, 2 runs (20 atoms, spin-polarised): 63 s (392 k-points) and 90 s (900 k-points) on 16 vCPUs (AMD EPYC)."]}}